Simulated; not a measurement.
{"formula": "YMg3Zn8", "space_group": "R3m", "property": "electric field gradients and quadrupole couplings", "method": {"name": "r²SCAN", "program": "dft", "known_error": "In our tests on 74 crystals, 83 quadrupole couplings of various elements lay typically 10% from the measured ones, and within 25% four times in five, though small ones can be far off."}, "caution": "Some of these results are doubtful; see the notes after them.", "values": {"sites": null}, "structure": {"cell": {"a": 5.217, "c": 25.751}, "sites": [["Y", "3a", 0, 0, 0], ["Mg", "3a", 0, 0, 0.1259], ["Mg", "3a", 0, 0, 0.498], ["Mg", "3a", 0, 0, 0.6199], ["Zn", "3a", 0, 0, 0.3113], ["Zn", "3a", 0, 0, 0.8124], ["Zn", "9b", 0.1654, 0.8346, 0.3973], ["Zn", "9b", 0.1669, 0.8331, 0.8934]], "relaxed_in": "r²SCAN", "starting_structure": "a calculated one from the Alexandria database"}, "ground_state": {"method": "r²SCAN", "program": "dft", "energy_above_hull_meV_per_atom": 31, "magnetic_order": "none"}, "notes_on_the_results": {"notes": ["The gradients are for atoms at rest. Vzz is the tensor's principal value of largest size, in 10²¹ V/m², and η its asymmetry. C_Q is the size of eQVzz/h, for ⁶⁷Zn, which has spin 5/2 and Q = +122 mb (Stone, IAEA, INDC(NDS)-0833, 2021). A site's number counts its element's sites in the structure's order. None is given as a value, since a gradient at Zn didn't settle.", "At Zn1, Vzz = +0.97 along c and η = 0, so ⁶⁷Zn has C_Q = 2.86 MHz and its highest NQR line at 0.858 MHz. A coarser mesh of k-points changes it by 22%.", "The gradient at Zn2 didn't settle, since its Vzz of about −1.72 changes by 0.49 on a coarser mesh of k-points.", "At Zn3, Vzz = +1.70 at 70° to its shortest bond (to Zn) and η = 0.83, so ⁶⁷Zn has C_Q = 5.02 MHz and its highest NQR line at 1.36 MHz. A coarser mesh of k-points changes it by 16%.", "At Zn4, Vzz = +1.80 at right angles to c and η = 0.48, so ⁶⁷Zn has C_Q = 5.30 MHz and its highest NQR line at 1.53 MHz. A coarser mesh of k-points changes it by 12%.", "Vzz at other sites: Y −1.47, Mg1 −0.38, Mg2 −0.14, Mg3 +0.45.", "At another element's site that isn't called unsure, a coarser mesh of k-points may change the gradient by up to a quarter, or by 0.04 × 10²¹ V/m² where it is small."]}, "run_times": {"this_property": ["r²SCAN single point with electric field gradients (12 atoms, 864 k-points): 15 s on 16 vCPUs (AMD EPYC).", "r²SCAN single point with electric field gradients (12 atoms, 500 k-points): 19 s on 4 vCPUs (AMD EPYC).", "Together these used 5.3 vCPU-minutes."]}}